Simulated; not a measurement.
{"material": "amorphous TiO₂ on monolayer MoSe₂", "family": "amorphous insulators on monolayer channels", "design": {"channel": "MoSe2", "host": "Ti", "guest": null, "share": 0.5, "nitrogen": 0}, "what": "one periodic stack of amorphous TiO₂ and monolayer MoSe₂, with two interfaces", "formula": "Mo12Ti41H8O86Se24", "method": "A stack is periodic, with one perfect trigonal prismatic sheet of 12 formula units between the two faces of a film of the insulator. The film was melted and quenched alone by the learned potential PET-MAD, with every mass set to 25 u, and four hydrogens on each face, which extra anions balance (two H₂O in an oxide). Restraints kept it within 21 Å, the anions apart, and each hydrogen on an anion near its face. That potential, with D3's dispersion, laid the sheet on the film and set the stack's height. Then r²SCAN+rVV10 relaxed its atoms for up to about eight steps at Γ, and r²SCAN at one other k-point lined up the sheet and the film's middle by the potentials at their atoms. The insulator's edges are medians over 6 cells of the glass alone, which PET-MAD quenched and r²SCAN relaxed. They are from PBE0 with 1/ε∞ of exact exchange, in one snapshot of PET-MAD's zero-point and 300 K vibrations. The sheet is cut from the 2H crystal, as r²SCAN+rVV10 relaxes that. Its edges are the free sheet's in HSE06, each moved as spin–orbit coupling moves r²SCAN's. The code is our DFT code, but for the crystal, the spin–orbit shifts and the glass's ε∞, which are VASP's.", "check_against_measurements": {"summary": "This method failed its check, against 20 barriers for holes by photoemission on MoS₂ and WS₂ of one or more layers. A change of insulator was 1.31 eV off (root mean square), where 0.5 was allowed and predicting no change gives 1.28. The values were 1.0 eV off, and the worst, one each of TiO₂ and ZnO, 2.5 eV. Three changes of channel on silica were 0.95 eV off, against 0.57. Six conduction edges by internal photoemission were from 0.4 eV too low to 1.4 eV too high. These figures are from before hydrogen was tethered to the anions in the melt. The channel's gap, which the barrier for electrons subtracts, is unchecked, as are the density, the permittivity and the bonds.", "properties": {}}, "caveats": ["The barriers rest on the dipoles of the film's faces, which the potential and the assumed amount of hydrogen set, and the standard errors leave that out. The potential feels no long-range field, and nothing keeps a film unpolarised. So a stack's barriers are for the film's middle, between faces whose own can differ by 2 eV. An insulator that is grown on a sheet may meet it quite differently, and its screening of the sheet's gap isn't included.", "A stack has a gap if r²SCAN gives it over 0.3 eV at its one k-point. The others are averaged in, and the mean is unsound if they are the majority.", "By our own rule, a cell is partly crystallised if its cations' strongest Bragg peak is over half a perfect crystal's. Glassy ones have 0.15 to 0.4 of it, and some lie between.", "The hybrid's gaps of these glasses can miss those of real films by about 2 eV either way. Silica's is 9.9 eV against a measured 8.9 (Afanas'ev and Stesmans, 2000).", "The quick quench leaves defects in some films, such as molecules of water, or silicon with under four anions."], "this_stack": {"electron_barrier_ev": 0.181, "hole_barrier_ev": 2.681, "r2scan_gap_at_one_k_point_ev": 1.304}, "mean_of_all_stacks": {"electron_barrier_ev": -0.024, "hole_barrier_ev": 2.886, "percent_with_a_gap": 100.0}, "partly_crystallised": false, "strongest_bragg_peak_of_the_cations": 0.209, "closest_pair_across_without_hydrogen": {"atoms": "Se–O", "angstrom": 2.93}, "hydrogens_on_no_anion": 0, "quench_ps": 14.7, "structure_from_learned_potential": {"lattice_angstrom": [[11.46, 0.0, 0.0], [-5.73, 9.924, 0.0], [0.0, 0.0, 24.241]], "sites_fractional": [["Mo", 0.1821, 0.709, 0.0674], ["Se", 0.8494, 0.3757, 0.9993], ["Se", 0.8496, 0.3772, 0.1364], ["Mo", 0.3483, 0.042, 0.067], ["Se", 0.0155, 0.7079, 0.9987], ["Se", 0.0151, 0.7096, 0.1352], ["Mo", 0.1827, 0.2095, 0.0668], ["Se", 0.8469, 0.8759, 0.9988], ["Se", 0.8493, 0.8758, 0.1355], ["Mo", 0.3484, 0.5421, 0.0677], ["Se", 0.016, 0.2107, 0.9993], ["Se", 0.0165, 0.2095, 0.1357], ["Mo", 0.5153, 0.8758, 0.0679], ["Se", 0.1827, 0.543, 0.9992], ["Se", 0.1822, 0.5428, 0.1359], ["Mo", 0.5154, 0.3757, 0.0673], ["Se", 0.1819, 0.0419, 0.9984], ["Se", 0.1795, 0.0414, 0.1338], ["Mo", 0.6819, 0.7088, 0.0678], ["Se", 0.3495, 0.3767, 0.9987], ["Se", 0.3484, 0.3749, 0.1356], ["Mo", 0.8494, 0.0431, 0.0676], ["Se", 0.5153, 0.7092, 0.0002], ["Se", 0.5152, 0.7086, 0.136], ["Mo", 0.6827, 0.2117, 0.0683], ["Se", 0.3497, 0.8754, 0.9989], ["Se", 0.3482, 0.876, 0.1357], ["Mo", 0.849, 0.542, 0.0674], ["Se", 0.516, 0.2091, 0.9992], ["Se", 0.5136, 0.2091, 0.1358], ["Mo", 0.0143, 0.8748, 0.0664], ["Se", 0.6822, 0.5425, 0.9992], ["Se", 0.6819, 0.5418, 0.1357], ["Mo", 0.016, 0.377, 0.0678], ["Se", 0.6826, 0.0451, 0.0011], ["Se", 0.6827, 0.0442, 0.1353], ["Ti", 0.128, 0.6932, 0.411], ["O", 0.7, 0.5506, 0.5899], ["Ti", 0.7959, 0.9877, 0.6086], ["Ti", 0.5941, 0.8402, 0.7307], ["O", 0.064, 0.6045, 0.5883], ["Ti", 0.0015, 0.369, 0.7514], ["O", 0.6558, 0.2129, 0.5445], ["O", 0.6132, 0.492, 0.4974], ["O", 0.9341, 0.327, 0.826], ["O", 0.6947, 0.7565, 0.7478], ["O", 0.0937, 0.7583, 0.4765], ["O", 0.8627, 0.3055, 0.4018], ["O", 0.9132, 0.2475, 0.5006], ["Ti", 0.7037, 0.2425, 0.3726], ["Ti", 0.5779, 0.2759, 0.6941], ["O", 0.1794, 0.6905, 0.7073], ["O", 0.2016, 0.1222, 0.344], ["O", 0.6099, 0.7152, 0.4761], ["O", 0.077, 0.2495, 0.7823], ["O", 0.1775, 0.1824, 0.8695], ["O", 0.3915, 0.007, 0.5292], ["Ti", 0.7567, 0.956, 0.8507], ["O", 0.5221, 0.2978, 0.6219], ["Ti", 0.3513, 0.1283, 0.5822], ["Ti", 0.2261, 0.9254, 0.4853], ["O", 0.4533, 0.2567, 0.5276], ["Ti", 0.6421, 0.3648, 0.5511], ["Ti", 0.472, 0.9472, 0.3939], ["O", 0.4365, 0.8306, 0.6872], ["O", 0.5602, 0.9126, 0.4705], ["Ti", 0.3392, 0.1178, 0.3131], ["O", 0.3164, 0.8574, 0.4319], ["Ti", 0.5225, 0.4114, 0.3723], ["Ti", 0.56, 0.5666, 0.7456], ["O", 0.6225, 0.9067, 0.8993], ["Ti", 0.6683, 0.9183, 0.3265], ["Ti", 0.2299, 0.3458, 0.6208], ["O", 0.1158, 0.2695, 0.6793], ["O", 0.2961, 0.0585, 0.2423], ["O", 0.7907, 0.8133, 0.8599], ["O", 0.1024, 0.5152, 0.4876], ["O", 0.8444, 0.164, 0.6074], ["Ti", 0.2875, 0.5013, 0.3996], ["O", 0.4588, 0.6549, 0.8678], ["Ti", 0.2993, 0.6374, 0.6968], ["O", 0.9165, 0.7626, 0.5839], ["O", 0.9545, 0.0323, 0.5573], ["Ti", 0.3959, 0.3879, 0.4988], ["Ti", 0.5336, 0.796, 0.5261], ["O", 0.972, 0.7368, 0.7876], ["Ti", 0.5589, 0.0641, 0.5055], ["Ti", 0.5173, 0.9797, 0.6418], ["Ti", 0.0338, 0.2677, 0.8548], ["Ti", 0.7263, 0.6803, 0.5294], ["O", 0.1772, 0.332, 0.3883], ["O", 0.411, 0.0179, 0.341], ["O", 0.2177, 0.0398, 0.4409], ["O", 0.1173, 0.9295, 0.6645], ["O", 0.1122, 0.7815, 0.3523], ["O", 0.397, 0.3182, 0.4227], ["O", 0.7487, 0.844, 0.3651], ["O", 0.2182, 0.2499, 0.4969], ["O", 0.8952, 0.1033, 0.8809], ["O", 0.9361, 0.5554, 0.4146], ["Ti", 0.9809, 0.1004, 0.7221], ["Ti", 0.308, 0.5701, 0.8229], ["O", 0.3568, 0.6963, 0.5426], ["Ti", 0.1338, 0.7224, 0.7749], ["O", 0.4345, 0.1777, 0.7329], ["Ti", 0.034, 0.9371, 0.6027], ["O", 0.4559, 0.5466, 0.3641], ["O", 0.672, 0.8988, 0.2522], ["Ti", 0.9273, 0.396, 0.4688], ["Ti", 0.536, 0.4922, 0.6336], ["Ti", 0.1796, 0.5549, 0.5586], ["O", 0.0111, 0.1055, 0.444], ["O", 0.5762, 0.9557, 0.5732], ["O", 0.6688, 0.0622, 0.3531], ["O", 0.3676, 0.3978, 0.6816], ["O", 0.4411, 0.6643, 0.7532], ["O", 0.9838, 0.5298, 0.7727], ["O", 0.6814, 0.5933, 0.3887], ["O", 0.1952, 0.4323, 0.8674], ["O", 0.7934, 0.401, 0.6125], ["O", 0.5585, 0.6364, 0.6682], ["O", 0.3787, 0.0258, 0.6407], ["Ti", 0.842, 0.7838, 0.7945], ["Ti", 0.2591, 0.0277, 0.7128], ["O", 0.4739, 0.3007, 0.3133], ["O", 0.5637, 0.1186, 0.4325], ["O", 0.2096, 0.6023, 0.3841], ["O", 0.633, 0.1496, 0.6691], ["O", 0.691, 0.8116, 0.5678], ["O", 0.2397, 0.6849, 0.8209], ["O", 0.9144, 0.9697, 0.7755], ["Ti", 0.181, 0.1732, 0.4157], ["O", 0.3591, 0.5126, 0.4688], ["O", 0.4131, 0.4525, 0.575], ["O", 0.8411, 0.7084, 0.4771], ["O", 0.6774, 0.9455, 0.6681], ["O", 0.2335, 0.9119, 0.7655], ["O", 0.8778, 0.1854, 0.7219], ["Ti", 0.7825, 0.5426, 0.4401], ["O", 0.806, 0.4438, 0.5018], ["O", 0.2431, 0.189, 0.6095], ["O", 0.51, 0.8055, 0.3649], ["O", 0.9238, 0.9886, 0.6579], ["Ti", 0.8287, 0.2768, 0.6557], ["O", 0.1299, 0.3629, 0.5649], ["O", 0.7242, 0.2965, 0.3009], ["O", 0.6522, 0.9494, 0.7878], ["O", 0.9841, 0.4142, 0.679], ["Ti", 0.9043, 0.5925, 0.612], ["O", 0.2034, 0.4799, 0.7495], ["O", 0.6575, 0.3728, 0.4002], ["O", 0.3999, 0.4368, 0.7887], ["O", 0.6104, 0.4604, 0.703], ["O", 0.7137, 0.5789, 0.7892], ["Ti", 0.8312, 0.5328, 0.7483], ["O", 0.1759, 0.9805, 0.5541], ["O", 0.2616, 0.5441, 0.634], ["O", 0.7507, 0.3524, 0.7302], ["O", 0.1871, 0.1351, 0.7394], ["Ti", 0.6074, 0.7031, 0.3991], ["Ti", 0.2568, 0.3253, 0.7412], ["Ti", 0.0287, 0.1822, 0.511], ["O", 0.8947, 0.6232, 0.6832], ["H", 0.3281, 0.0056, 0.2238], ["H", 0.6642, 0.9512, 0.2229], ["H", 0.129, 0.7597, 0.316], ["H", 0.6561, 0.3124, 0.2851], ["H", 0.5104, 0.6129, 0.8779], ["H", 0.2679, 0.2565, 0.8632], ["H", 0.5457, 0.8171, 0.8901], ["H", 0.1626, 0.1163, 0.8414]]}, "structure_after_r2scan": {"lattice_angstrom": [[11.46, 0.0, 0.0], [-5.73, 9.924, 0.0], [0.0, 0.0, 24.241]], "sites_fractional": [["Mo", 0.1906, 0.7487, 0.0645], ["Se", 0.8564, 0.4156, 0.9957], ["Se", 0.8583, 0.4165, 0.1333], ["Mo", 0.3573, 0.0823, 0.0647], ["Se", 0.024, 0.7485, 0.9957], ["Se", 0.0242, 0.7495, 0.133], ["Mo", 0.1913, 0.2491, 0.0631], ["Se", 0.8563, 0.9146, 0.9959], ["Se", 0.858, 0.9164, 0.1331], ["Mo", 0.356, 0.5809, 0.0649], ["Se", 0.0245, 0.2504, 0.9949], ["Se", 0.0251, 0.2494, 0.1319], ["Mo", 0.5247, 0.9155, 0.0648], ["Se", 0.1912, 0.5831, 0.9957], ["Se", 0.1895, 0.5816, 0.1331], ["Mo", 0.5242, 0.4157, 0.0648], ["Se", 0.191, 0.0807, 0.9957], ["Se", 0.1893, 0.0832, 0.1321], ["Mo", 0.6908, 0.7486, 0.065], ["Se", 0.3593, 0.4168, 0.9954], ["Se", 0.3561, 0.4139, 0.133], ["Mo", 0.8578, 0.0824, 0.0639], ["Se", 0.5229, 0.7472, 0.9976], ["Se", 0.523, 0.7472, 0.1334], ["Mo", 0.691, 0.25, 0.0651], ["Se", 0.3583, 0.9156, 0.996], ["Se", 0.3575, 0.9151, 0.1327], ["Mo", 0.8575, 0.5822, 0.0645], ["Se", 0.5243, 0.2492, 0.9963], ["Se", 0.5233, 0.2489, 0.1336], ["Mo", 0.0235, 0.9154, 0.0641], ["Se", 0.6908, 0.5825, 0.9961], ["Se", 0.6911, 0.5821, 0.1334], ["Mo", 0.0239, 0.4164, 0.064], ["Se", 0.6905, 0.084, 0.9966], ["Se", 0.6922, 0.0829, 0.1329], ["Ti", 0.1255, 0.6806, 0.413], ["O", 0.6955, 0.5387, 0.5903], ["Ti", 0.7954, 0.979, 0.6093], ["Ti", 0.5951, 0.8292, 0.7313], ["O", 0.0598, 0.592, 0.5894], ["Ti", 0.003, 0.3561, 0.7528], ["O", 0.6533, 0.2025, 0.5453], ["O", 0.6082, 0.4804, 0.4975], ["O", 0.9435, 0.3229, 0.8279], ["O", 0.6966, 0.7459, 0.7476], ["O", 0.092, 0.7442, 0.4797], ["O", 0.8593, 0.2952, 0.4026], ["O", 0.91, 0.2353, 0.501], ["Ti", 0.6986, 0.2288, 0.374], ["Ti", 0.5751, 0.2649, 0.6939], ["O", 0.1784, 0.6772, 0.7076], ["O", 0.1961, 0.1085, 0.3445], ["O", 0.6053, 0.7031, 0.4752], ["O", 0.079, 0.2388, 0.7838], ["O", 0.1899, 0.1855, 0.8716], ["O", 0.3893, 0.9961, 0.5301], ["Ti", 0.7627, 0.9505, 0.8502], ["O", 0.5189, 0.2861, 0.6221], ["Ti", 0.3479, 0.1173, 0.5828], ["Ti", 0.2235, 0.9123, 0.4866], ["O", 0.4493, 0.245, 0.5278], ["Ti", 0.6377, 0.3538, 0.5516], ["Ti", 0.4691, 0.9348, 0.3947], ["O", 0.436, 0.8192, 0.6872], ["O", 0.5555, 0.9013, 0.4703], ["Ti", 0.3352, 0.1045, 0.3137], ["O", 0.3115, 0.845, 0.4321], ["Ti", 0.5189, 0.3977, 0.3728], ["Ti", 0.5613, 0.5562, 0.7477], ["O", 0.6297, 0.9133, 0.898], ["Ti", 0.6608, 0.9073, 0.3251], ["Ti", 0.2252, 0.3343, 0.6214], ["O", 0.113, 0.2614, 0.6805], ["O", 0.2922, 0.0456, 0.2437], ["O", 0.7904, 0.8045, 0.861], ["O", 0.0982, 0.5042, 0.4884], ["O", 0.841, 0.1538, 0.6084], ["Ti", 0.2836, 0.4873, 0.3998], ["O", 0.469, 0.6542, 0.8651], ["Ti", 0.2994, 0.6259, 0.6978], ["O", 0.9129, 0.7511, 0.5848], ["O", 0.9519, 0.0206, 0.5581], ["Ti", 0.3914, 0.3767, 0.499], ["Ti", 0.5308, 0.7845, 0.5256], ["O", 0.9729, 0.7275, 0.7894], ["Ti", 0.5568, 0.0535, 0.5063], ["Ti", 0.5154, 0.9679, 0.6422], ["Ti", 0.0428, 0.2626, 0.8576], ["Ti", 0.7222, 0.6691, 0.5294], ["O", 0.1708, 0.3177, 0.3899], ["O", 0.4138, 0.0114, 0.3424], ["O", 0.2144, 0.0276, 0.4426], ["O", 0.1156, 0.9151, 0.6646], ["O", 0.11, 0.7713, 0.3549], ["O", 0.3925, 0.3054, 0.4233], ["O", 0.7423, 0.8285, 0.361], ["O", 0.2131, 0.2371, 0.4976], ["O", 0.9064, 0.095, 0.8792], ["O", 0.9334, 0.5453, 0.4151], ["Ti", 0.9813, 0.0889, 0.7236], ["Ti", 0.3122, 0.5649, 0.8235], ["O", 0.354, 0.6861, 0.543], ["Ti", 0.133, 0.7118, 0.7754], ["O", 0.4312, 0.17, 0.7331], ["Ti", 0.0312, 0.9255, 0.6036], ["O", 0.4536, 0.5348, 0.3647], ["O", 0.6584, 0.9012, 0.2506], ["Ti", 0.9239, 0.3842, 0.4697], ["Ti", 0.5317, 0.482, 0.6347], ["Ti", 0.177, 0.5437, 0.5594], ["O", 0.0054, 0.0885, 0.4443], ["O", 0.5729, 0.9443, 0.5734], ["O", 0.6693, 0.0496, 0.3569], ["O", 0.3632, 0.3834, 0.6806], ["O", 0.442, 0.6553, 0.7548], ["O", 0.9836, 0.5194, 0.7733], ["O", 0.6793, 0.5803, 0.3886], ["O", 0.2066, 0.4287, 0.8683], ["O", 0.7887, 0.3901, 0.614], ["O", 0.5531, 0.6255, 0.6695], ["O", 0.3767, 0.0156, 0.6413], ["Ti", 0.8407, 0.7718, 0.7963], ["Ti", 0.2577, 0.0159, 0.7121], ["O", 0.4707, 0.2876, 0.314], ["O", 0.5604, 0.1082, 0.4337], ["O", 0.2054, 0.5877, 0.3859], ["O", 0.6304, 0.1379, 0.6698], ["O", 0.6881, 0.8016, 0.5672], ["O", 0.2394, 0.6763, 0.8204], ["O", 0.9119, 0.9581, 0.7765], ["Ti", 0.1764, 0.1584, 0.4156], ["O", 0.3524, 0.5, 0.4697], ["O", 0.4093, 0.4401, 0.5753], ["O", 0.8378, 0.6959, 0.4778], ["O", 0.6768, 0.9341, 0.6684], ["O", 0.2348, 0.9012, 0.7646], ["O", 0.8784, 0.1762, 0.7245], ["Ti", 0.7784, 0.5296, 0.4405], ["O", 0.8031, 0.4331, 0.5029], ["O", 0.237, 0.1755, 0.6101], ["O", 0.5039, 0.7944, 0.3641], ["O", 0.9247, 0.9799, 0.6587], ["Ti", 0.8274, 0.2693, 0.6569], ["O", 0.1265, 0.3539, 0.5653], ["O", 0.7165, 0.2817, 0.3023], ["O", 0.6548, 0.9402, 0.7871], ["O", 0.9833, 0.4039, 0.6804], ["Ti", 0.9014, 0.5825, 0.6127], ["O", 0.2056, 0.4685, 0.7501], ["O", 0.6532, 0.36, 0.402], ["O", 0.4019, 0.4241, 0.7875], ["O", 0.6058, 0.449, 0.7032], ["O", 0.7145, 0.5679, 0.7899], ["Ti", 0.8323, 0.5217, 0.7496], ["O", 0.1733, 0.9689, 0.5551], ["O", 0.2593, 0.5327, 0.6346], ["O", 0.7487, 0.3416, 0.7297], ["O", 0.1808, 0.1212, 0.7375], ["Ti", 0.6055, 0.6906, 0.3977], ["Ti", 0.2559, 0.3131, 0.7417], ["Ti", 0.0247, 0.1682, 0.5105], ["O", 0.8922, 0.6114, 0.6843], ["H", 0.334, 0.0023, 0.2243], ["H", 0.6615, 0.9653, 0.2239], ["H", 0.0595, 0.7255, 0.3223], ["H", 0.6472, 0.2938, 0.2851], ["H", 0.4797, 0.6068, 0.8959], ["H", 0.282, 0.2552, 0.8648], ["H", 0.5517, 0.8249, 0.8887], ["H", 0.175, 0.107, 0.851]]}, "definitions": "The barrier for holes is the channel's valence edge less the insulator's, and that for electrons is the insulator's conduction edge less the channel's. By our own rule, the glass's valence edge passes over one filled level for every 20 anions, which in oxides usually puts it 0.2 to 0.7 eV under the highest, and with nitrogen can put it further. Its conduction edge passes over up to as many empty levels that are spread over fewer than ten atoms.", "run_times": ["r²SCAN and HSE06 on the channel in our DFT code, 2 runs (3 to 12 atoms): 10 to 58 s each on 16 vCPUs (AMD EPYC).", "melt, quench and vibrations of the glass with PET-MAD, 6 runs (105 atoms): 1,273 to 3,228 s each on 4 vCPUs (AMD EPYC, Intel Xeon).", "r²SCAN relaxation of the glass in our DFT code, 6 runs (105 atoms): 143 to 1,404 s each on 16 vCPUs (AMD EPYC, Intel Xeon).", "levels of the glass in our DFT code, once with HSE06 and twice with dielectric-dependent PBE0, 6 runs (105 atoms): 282 to 732 s each on 16 vCPUs (AMD EPYC).", "melt and quench of the film with PET-MAD, 16 runs (135 atoms): 877 to 2,241 s each on 4 vCPUs (AMD EPYC, Intel Xeon).", "relaxation of the sheet on the film with PET-MAD and D3, 16 runs (171 atoms): 319 to 635 s each on 4 vCPUs (AMD EPYC, Intel Xeon).", "r²SCAN+rVV10 relaxation of the stack in our DFT code, 16 runs (171 atoms): 70 to 280 s each on 16 vCPUs (AMD EPYC, Intel Xeon)."]}